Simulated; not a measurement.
{"property": "capture of carriers at a defect's level", "host": "rutile GeO₂", "formula": "GeO2", "space_group": "P4_2/mnm", "defect": "Hg on a site of Ge", "symbol": "Hg_Ge", "level": "(+2/+1)", "series": ["Capture at the levels of Hg_Ge in rutile GeO₂", "Capture at the (+2/+1) level of Hg_Ge in rutile GeO₂, alone and with a neighbouring defect", "Capture at the (+2/+1) level of defects on a site of Ge in rutile GeO₂", "Capture at the (+2/+1) level of Hg on a cation's site, in several hosts"], "method": "Every value is calculated by DFT, and not measured, in our plane-wave PAW DFT code. Each is under its method's name: the screened hybrid HSE06; DD-r²SCAN, which is r²SCAN with a share of 1/ε∞ = 0.249 of unscreened exact exchange; the middle-range hybrid HISS; or plain r²SCAN, whose gap is too narrow. The cell has 144 sites, on r²SCAN's lattice, with one mean-value k-point and smooth cutoffs centred on 510 eV (HSE06 and HISS) and 540 eV (DD-r²SCAN and r²SCAN). Each charge's start came from a search of many sites, shapes and spins in r²SCAN and HSE06. HSE06 relaxed those starts. To find two states that a downhill path joins, one charge's structure is then given the other charge and relaxed. Each method relaxed both states at those spins, and followed each along the line through the minima, with closed shells kept unpolarised. Lower electronic states were searched for at both minima's structures, and not at the other points. The points take a looser SCF tolerance than the default, which moved a test's energy by under 0.2 meV. Where the carrier leaves its orbital on the defect, the difference of the two curves is extended as a straight line. Levels have Kumagai and Oba's correction (Phys. Rev. B 89, 195205), and count from that method's own band edges. The ions beyond the cell are added, as a second vibration that a point charge displaces, to the relaxation energies, Huang–Rhys factors, light, barriers and cross-sections. Cross-sections follow Alkauskas, Yan and Van de Walle (Phys. Rev. B 90, 075202), on each method's anharmonic curves. All take HSE06's electron–phonon coupling with the bands within 26 meV of the edge, uncorrected for the cell's charge, and a point charge's Sommerfeld factor at HSE06's harmonic mean mass. That analysis is by our own code. There is no spin–orbit coupling, dispersion term, vibrational entropy or narrowing of the gap by vibrations.", "lab_check": {"result": "This kind missed most of the marks that were set before it was compared with measurements. Only its levels passed. The figures are HSE06's, mostly for Si, Ge and GaN, and no gate oxide or silicon nitride was checked.", "levels": "Passed in HSE06 and DD-r²SCAN, and missed in the other two. 55 of 57 were found, and missed by 0.13 eV on average (10% of the gap), and by up to 0.67. DD-r²SCAN's missed by 0.13, HISS's by 0.18 and r²SCAN's by 0.28. Differences within a host missed by 0.14 eV, which is 90% of their mean size, though those over 0.2 eV had the right sign in 93% of pairs. The only three in oxides (Ga₂O₃ and ZnO) were all about 0.4 eV too shallow (34 to 71% of their depth). HSE06's gaps of GaN and AlN are 8% too narrow, and the other hybrids' 5 to 16% too wide. Oxides' gaps may be further off.", "relaxation_energies": "Missed. 20 were too large by 0.17 eV on average (53% of the measured mean), as an offset and not a factor, and the other hybrids' were larger still. In GaN about 0.07 eV of that comes from how the measured ones are defined. Changes within a host were good to 28%, and those over 0.1 eV had the right sign in 96% of pairs. Ten phonon energies were 37% too low, largely as they leave out the ions beyond the cell.", "light": "Missed. All 16 energies were too low, by 0.45 eV on average (17%; DD-r²SCAN's missed by 12% and HISS's by 11%) and by up to 1.3 in ZnO, though changes over 0.2 eV within a host all had the right sign. Ten widths in GaN were within 11% on average, but their order was unreliable.", "cross_sections": "Missed badly. 30 of 44 got a value. The 16 that release under three times their relaxation energy were off by a median factor of 10, and by up to 10⁵. The other 14 were off by a median factor of about 6,000, and by up to 10¹⁰ or more, nearly all too low, as were all 7 at attractive centres.", "barriers": "Missed. The cross-sections' own had a value for only 11, which missed by 0.02 eV on average, or as much as their size. Of the 16 classical barriers on the curves, 8 were under 0.1 eV, and the rest were 0.12 to 2.3 eV. So a high barrier or a small cross-section here doesn't show that the real capture is slow."}, "known_error": "A random sample, of 69 levels of 25 defects, was repeated in HSE06 in a cell about twice as large, at one k-point. In gaps over 2 eV the levels moved by 0.3% of the gap on average, the relaxation energies by 1.5% of their mean and the barriers by 5% of theirs. In narrower gaps those were 1.3%, 7% and 27%, the last mostly in a few cases. Cross-sections typically moved under twofold, but at worst by over 10⁵ (in Ge). By the later, fuller set of those repeats, about one in nine distances between the minima, and one in seven Huang–Rhys factors, moved by 10% or more. Searching 26 crossings in all coordinates changed their barriers by about 20% of their mean, and lowered 5 by over 0.1 eV. In a small cell, VASP's HSE06 repeated 172 sums of the two relaxation energies to 0.3% of their mean in the wider gaps, and to 0.5% in the narrower. In one more it ended in another electronic state, and was 55% higher. A barrier that rests on an extended curve is rough. Searching 47 defects again, with three times the random moves, found a state that was over 0.1 eV lower at 5 of their 154 stable charges (3%), all in oxides.", "definitions": "Q is the mass-weighted distance along the straight line from the higher charge's minimum (x = 0) to the lower's (x = 1). A charge's relaxation energy is its energy at the other's structure above its own minimum. Its phonon energy is from the cell's curvature along Q about that minimum, and its Huang–Rhys factor counts the phonons in its relaxation. A barrier on the curves is the least classical energy at which the two states meet, with the carrier at its band's edge. Tunnelling or a crossing off the line can make a real activation energy far lower, and a repulsive centre's field adds to it. Marcus's is (released − λ)²/4λ, for the mean relaxation energy λ, where the two are within twofold. A capture is inverted if it releases more than the final charge's relaxation energy. Light's energies are vertical ones, between the level and that band's edge. They're given where they lie in the gap and both charges keep the carrier on the defect, and don't show that it glows. A width is at half height, for a Gaussian. It takes one vibration along the line for all those in the cell, and so is narrower than they would give wherever soft and stiff ones both take part. A cross-section is for direct capture by many phonons alone, into one final structure, and is the coefficient over √(3kT/m), with the density-of-states mass. It leaves out capture through excited or hydrogen-like states, other vibrations, Auger capture and light, so a real one can be far larger. The carrier is taken to be in its band, though many oxides trap holes by themselves. A host's atom between the sites, with an empty site beside it, has sometimes just swung aside by about 1 Å, with its bonds whole. A small v is a vacancy.", "notes_with_values_in_HSE06_unless_they_name_another_method": ["Some of these results are doubtful; see the notes after them."], "band_gap_eV": {"HSE06": 3.77, "DD-r²SCAN": 5.0, "HISS": 5.04, "r²SCAN": 2.5}, "level_above_valence_band_eV": {"HSE06": 0.05, "DD-r²SCAN": 0.47, "HISS": 0.43, "r²SCAN": -0.5}, "distance_between_the_minima_u½Å": {"HSE06": 1.1, "DD-r²SCAN": 1.14, "HISS": 1.19, "r²SCAN": 0.92}, "longest_move_of_an_atom_Å": {"HSE06": 0.11, "DD-r²SCAN": 0.12, "HISS": 0.13, "r²SCAN": 0.09}, "part_of_each_relaxation_energy_from_ions_beyond_the_cell_eV": 0.32, "states": [{"charge": 2, "net_spin_μB": 0, "structure_in_HSE06": "One Hg lies on a 6-fold site of Ge, with 6 O at 1.96 to 1.98 Å.", "relaxation_energy_eV": {"HSE06": 0.78, "DD-r²SCAN": 0.85, "HISS": 0.93, "r²SCAN": 0.47}, "phonon_energy_meV": {"HSE06": 59, "DD-r²SCAN": 60, "HISS": 63, "r²SCAN": 52}, "Huang_Rhys_factor": {"HSE06": 11.0, "DD-r²SCAN": 12.0, "HISS": 13.0, "r²SCAN": 6.4}}, {"charge": 1, "net_spin_μB": 1, "relaxation_energy_eV": {"HSE06": 0.9, "DD-r²SCAN": 0.96, "HISS": 1.06, "r²SCAN": 0.66}, "phonon_energy_meV": {"HSE06": 63, "DD-r²SCAN": 64, "HISS": 65, "r²SCAN": 59}, "Huang_Rhys_factor": {"HSE06": 13.0, "DD-r²SCAN": 14.0, "HISS": 15.0, "r²SCAN": 9.3}}], "electron_capture": {"reaction": "Hg_Ge(+2) + e⁻ → Hg_Ge(+1)", "centre": "attractive", "energy_released_eV": {"HSE06": 3.73, "DD-r²SCAN": 4.53, "HISS": 4.61, "r²SCAN": 3.01}, "barrier_rests_on_an_extended_curve_in": "HSE06, DD-r²SCAN, HISS and r²SCAN", "barrier_on_the_curves_eV": {"DD-r²SCAN": "over 2.5", "HISS": "over 2.5"}, "Marcus's_barrier_eV": {"HSE06": 2.48, "DD-r²SCAN": "over 2.5", "HISS": "over 2.5", "r²SCAN": "over 2.5"}, "emitted_light_eV": {"HSE06": 2.83, "DD-r²SCAN": 3.57, "HISS": 3.55, "r²SCAN": 2.35}, "its_width_at_0_K_eV": {"HSE06": 0.62, "DD-r²SCAN": 0.64, "HISS": 0.67}, "doubts_on_the_cross_section": "In HSE06 the capture releases over three times its relaxation energy, where one vibration gives far too little, and other routes usually take over. An attractive centre often captures much faster through its hydrogen-like states.", "direct_multiphonon_cross_section_at_300_K_cm²": {"HSE06": "under 1e-24", "DD-r²SCAN": "under 1e-24", "HISS": "under 1e-24", "r²SCAN": "under 1e-24"}, "in_HSE06": {"coupling_eV_per_u½Å": 0.05, "coupling_taken_at": "Hg_Ge(+1)", "Sommerfeld_factor_at_300_K": 13.0}}, "hole_capture": {"reaction": "Hg_Ge(+1) + h⁺ → Hg_Ge(+2)", "centre": "repulsive", "energy_released_eV": {"HSE06": 0.05, "DD-r²SCAN": 0.47, "HISS": 0.43, "r²SCAN": -0.5}, "barrier_rests_on_an_extended_curve_in": "r²SCAN", "barrier_on_the_curves_eV": {"DD-r²SCAN": 0.05, "HISS": 0.08}, "Marcus's_barrier_eV": {"HSE06": 0.19, "DD-r²SCAN": 0.05, "HISS": 0.08, "r²SCAN": 0.51}, "absorbed_light_that_frees_the_carrier_eV": {"HSE06": 0.94, "DD-r²SCAN": 1.43, "HISS": 1.49, "r²SCAN": 0.16}, "doubts_on_the_cross_section": "The coupling along the line is very weak, as it is where symmetry forbids it, so other vibrations, or a band just past the edge, may carry the capture.", "direct_multiphonon_cross_section_at_300_K_cm²": {"HSE06": "under 1e-24", "DD-r²SCAN": "under 1e-24", "HISS": "under 1e-24"}, "in_HSE06": {"coupling_eV_per_u½Å": 0.0, "coupling_taken_at": "Hg_Ge(+2)", "Sommerfeld_factor_at_300_K": 0.0022}}, "agreement_between_methods": {"the_level_lies": {"in the gap's lower half": "HSE06, DD-r²SCAN and HISS", "outside the gap": "r²SCAN"}, "the_lower_barrier_on_the_curves_is": {"the hole's": "HSE06, DD-r²SCAN, HISS and r²SCAN"}, "the_electron's_capture_is": {"inverted": "HSE06, DD-r²SCAN, HISS and r²SCAN"}, "the_hole's_capture_is": {"not inverted": "HSE06, DD-r²SCAN, HISS and r²SCAN"}, "range_of_λ_among_the_hybrids_as_percent_of_its_mean": 17}, "atoms_in_HSE06": {"orbital_that_takes_the_carrier": "By Löwdin's projections at x = 0.5 and one k-point, which can make like atoms differ, it has 20% on Hg1 (mostly d), 20% on O1 (mostly p) and 20% on O2 (mostly p), and 6% on the half of the atoms that is furthest from the defect.", "bonds_and_near_distances_that_change_most_Å_from_+2_to_+1": ["O1–Hg1 1.965 → 2.075", "O2–Hg1 1.965 → 2.075", "O2–Ge3 1.914 → 1.837", "Ge4–O2 1.914 → 1.837", "Ge2–O1 1.914 → 1.837", "O1–Ge1 1.914 → 1.837"], "columns": "atom | place at x = 0, in Å from the defect's middle | move to x = 1, in Å | moments at x = 0 and 1, in μB | Bader charges likewise", "nearest_atoms": ["Hg1 | 0.00 0.00 0.00 | 0.00 0.00 0.00 | 0.00 0.24 | 1.90 1.78", "O1 | -1.39 -1.39 0.00 | -0.08 -0.08 0.00 | 0.00 0.22 | -1.04 -1.15", "O2 | 1.39 1.39 0.00 | 0.08 0.08 0.00 | 0.00 0.22 | -1.04 -1.15", "O3 | -0.87 0.87 -1.55 | -0.01 0.01 0.00 | 0.00 0.04 | -1.02 -1.06", "O4 | 0.87 -0.87 1.55 | 0.01 -0.01 0.00 | 0.00 0.04 | -1.02 -1.06", "O5 | -0.87 0.87 1.55 | -0.01 0.01 0.00 | 0.00 0.04 | -1.02 -1.06", "O6 | 0.87 -0.87 -1.55 | 0.01 -0.01 0.00 | 0.00 0.04 | -1.02 -1.06", "O7 | 3.04 3.04 0.00 | 0.05 0.05 0.00 | 0.00 0.04 | -1.28 -1.30"]}, "curves_in_HSE06": {"columns": "x | Q in u½Å | the cell's energy in eV above its own minimum, of Hg_Ge(+2) | of Hg_Ge(+1). Brackets mark a point that the curve leaves out, as one charge's electrons are changing their state there or before it, and a dash one that wasn't obtained.", "points": ["-2.05 | -2.25 | 2.631 | –", "-1.55 | -1.71 | 1.424 | –", "-1.05 | -1.16 | 0.620 | –", "-0.54 | -0.59 | 0.152 | (0.974)", "0.00 | 0.00 | 0.000 | 0.572", "0.25 | 0.27 | 0.031 | 0.320", "0.50 | 0.55 | 0.121 | 0.142", "0.75 | 0.82 | 0.265 | 0.035", "1.00 | 1.10 | 0.460 | 0.000", "1.50 | 1.64 | (0.935) | 0.139", "2.03 | 2.23 | (1.425) | 0.600", "2.58 | 2.83 | – | 1.400", "3.15 | 3.45 | – | (2.235)"]}, "host_crystal": {"primitive_cell_Å": ["0.0000 0.0000 2.8701", "4.4116 0.0000 0.0000", "0.0000 4.4116 0.0000"], "supercell_matrix": [[3, 0, 2], [-3, 2, 0], [-3, 0, 2]], "nearest_image_Å": 12.3, "means_over_directions_in_r²SCAN": {"optical_permittivity": 4.02, "static_permittivity": 13.1, "mean_longitudinal_optical_phonon_meV": 91}, "masses_of_one_band_and_valley_in_HSE06": {"electron": {"density_of_states": 0.27, "harmonic_mean": 0.27}, "hole": {"density_of_states": 1.3, "harmonic_mean": 1.3}}}, "notes_on_the_results": {"notes_with_values_in_HSE06_unless_they_name_another_method": ["At the other charge's structure Hg_Ge(+2) has a lower electronic state than the one whose values are given: by 0.13 eV in r²SCAN (net spin 2 μB).", "In r²SCAN the level lies outside the gap, so one of the two charges would give up its carrier to a band.", "In r²SCAN the curves leave out one or more points at or between the minima, from where the energy or slope breaks from their trend, so barriers beyond that are less sure."]}, "run_times": ["HSE06 relaxation and search for lower electronic states in our DFT code, 3 runs (144 atoms): 21 to 26 s each on one H100.", "HSE06 in our DFT code: both charges' relaxations, the points of both curves, and the searches for lower electronic states (144 atoms): 149 s on one H100.", "HSE06 relaxation of the perfect supercell, and band edges in the primitive cell, in our DFT code (144 atoms): 15 s on one H100.", "HSE06 electron–phonon couplings with the band edges in our DFT code (144 atoms): 110 s on one H100.", "DD-r²SCAN in our DFT code: both charges' relaxations, the points of both curves, and the searches for lower electronic states (144 atoms): 252 s on one H100.", "DD-r²SCAN relaxation of the perfect supercell, and band edges in the primitive cell, in our DFT code (144 atoms): 16 s on one H100.", "HISS in our DFT code: both charges' relaxations, the points of both curves, and the searches for lower electronic states (144 atoms): 236 s on one H100.", "HISS relaxation of the perfect supercell, and band edges in the primitive cell, in our DFT code (144 atoms): 26 s on one H100.", "r²SCAN in our DFT code: both charges' relaxations, the points of both curves, and the searches for lower electronic states (144 atoms): 765 s on 32 vCPUs (AMD EPYC 9755).", "r²SCAN relaxation of the perfect supercell, and band edges in the primitive cell, in our DFT code (144 atoms): 33 s on 32 vCPUs (Intel Xeon)."]}